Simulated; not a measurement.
{"formula": "CsTa3O6(SeO3)2", "space_group": "P-3m1", "property": "refractive index and optical absorption", "method": {"name": "r²SCAN by independent particles, moved to HSE06's gap, without excitons, local fields, phonons or spin–orbit coupling", "program": "dft", "known_error": "In our tests on 54 crystals with direct gaps over 1.2 eV, it missed the refractive index measured below the gap by 3% on average, while Abbe numbers were about a quarter too high, and absorption near the edge was often only half the measured."}, "notes": ["The onsets share the error of HSE06's gap. In our tests on 35 oxides of early transition metals to which it gave over 4 eV, HSE06's gap was always wider than the measured one, mostly an edge of absorption, by 1.0 eV on average.", "The remaining notes are on the crystal's structure and ground state.", "In a wide-gap oxide of Ti, V, Nb, Ta, Mo or W, the gap in r²SCAN is typically 0 to 15% below the measured edge of absorption, by our tests."], "caution": "Some of these results are doubtful; see the notes after them.", "structure": {"cell": {"a": 5.549, "c": 10.662}, "sites": [["Cs", "1a", 0, 0, 0], ["Ta", "1b", 0, 0, 0.5], ["Ta", "2d", "1/3", "2/3", 0.3016], ["Se", "2d", "1/3", "2/3", 0.7501], ["O", "6i", 0.1658, 0.8342, 0.3918], ["O", "6i", 0.4925, 0.5075, 0.8233]], "relaxed_in": "r²SCAN", "starting_structure": "a measured one from the Crystallography Open Database"}, "values": {"refractive_index_at_long_wavelengths": 1.94, "electronic_permittivity": 3.78, "refractive_index_at_589_nm": 1.99, "refractive_index_at_589_nm_by_polarisation": {"across c": 2.05, "along c": 1.86}, "birefringence_at_long_wavelengths": 0.169, "birefringence_at_589_nm": 0.189, "abbe_number": 27, "onset_of_direct_absorption_at_1_per_μm_eV": 4.66, "onset_above_band_gap_eV": 0.48, "onset_of_direct_absorption_at_10_per_μm_eV": 4.84, "direct_absorption_at_589_nm_per_μm": 0, "efficiency_of_an_ideal_solar_cell_0.5_μm_thick_by_direct_absorption_percent": 0.0}, "ground_state": {"method": "r²SCAN", "program": "dft", "energy_above_hull_meV_per_atom": 0, "magnetic_order": "none"}, "notes_on_the_results": {"notes": ["Every transition is moved up by 1.02 eV, which makes the least direct gap 4.18 eV, as in HSE06. That is also its band gap.", "The transition across r²SCAN's least direct gap, at Γ, is forbidden or nearly so: its Kane energy 2|p|²/m is under 0.01 eV. The first transition at that point whose mean Kane energy is 1 eV or more lies 0.69 eV higher.", "Direct absorption that is under 1 per μm, but can still matter in a thick piece, begins at the least direct gap of 4.18 eV.", "The polarisations' onsets lie close together: their spread, from where one reaches 1 per μm to where all do, is 0.03 eV.", "Up to 11 eV, the mean ε₂, smoothed, has peaks of 3.0 at 5.2 eV and 5.6 at 7.3 eV.", "Spin–orbit coupling, which is left out, narrows the least direct gap by 0.08 eV, and may move the onsets by as much."]}, "run_times": {"this_property": ["HSE06 single point with band energies (18 atoms, 36 k-points, bands at 4 k-points): 27 s on 16 vCPUs (AMD EPYC).", "r²SCAN single point with independent-particle optics, 2 runs (18 atoms, 75 k-points): 25 s (1 k-point for the optics, 45 empty bands) and 12 min (74 empty bands) on 4 vCPUs (Intel Xeon).", "Together these used 58 vCPU-minutes."]}}